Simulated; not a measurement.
{"formula": "BaSrTeS", "space_group": "R3m", "property": "dielectric response", "method": {"name": "r²SCAN perturbation theory for the field, and r²SCAN+rVV10 finite displacements for the vibrations, at 0 K", "program": "dft", "known_error": "In our tests against measurements, in r²SCAN, electronic permittivities of main-group and closed-shell compounds were typically 4% too high (65 crystals), and static ones under 20 were 4% off (85, mostly measured at room temperature)."}, "notes": ["The indices and the reflectance, at normal incidence, hold well below the gap and above the vibrations, and the polarisability is by Clausius and Mossotti's relation. A single permittivity is a mean over directions, and the single index and the reflectance follow from the mean electronic permittivity. The principal indices are listed lowest first, and the birefringence is their spread.", "Tensors have x along a and y in the plane of a and b, and a Born tensor is that of the atom at its site's listed position, with a row for each direction of the field.", "The listed frequencies are harmonic, at Γ and transverse, with each degenerate set given once. Stability away from Γ wasn't calculated.", "The static permittivity is for a cell that keeps its shape, so it leaves out any part from a piezoelectric strain.", "The values leave out spin–orbit coupling.", "The remaining notes are on the crystal's structure and ground state.", "The gap in r²SCAN+rVV10 is typically 20 to 30% too narrow, by our tests.", "With spin–orbit coupling a gap in r²SCAN+rVV10 is usually too narrow, so it needn't be nearer the real one than the gap without."], "values": {"static_permittivity": 11.5, "electronic_permittivity": 5.01, "ionic_permittivity": 6.47, "refractive_index": 2.24, "principal_refractive_indices": [2.231, 2.243, 2.243], "birefringence": 0.012, "reflectance_below_the_gap": 0.146, "electronic_polarisability_Å3_per_formula_unit": 18.9, "static_permittivity_tensor": [[11.5, 0, 0], [0, 11.5, 0], [0, 0, 11.4]], "electronic_permittivity_tensor": [[5.03, 0, 0], [0, 5.03, 0], [0, 0, 4.98]], "born_charges_e": [{"site": "Ba", "mean": 2.56, "tensor": [[2.53, 0, 0], [0, 2.53, 0], [0, 0, 2.63]]}, {"site": "Sr", "mean": 2.39, "tensor": [[2.39, 0, 0], [0, 2.39, 0], [0, 0, 2.38]]}, {"site": "Te", "mean": -2.32, "tensor": [[-2.31, 0, 0], [0, -2.31, 0], [0, 0, -2.33]]}, {"site": "S", "mean": -2.63, "tensor": [[-2.61, 0, 0], [0, -2.61, 0], [0, 0, -2.68]]}], "infrared_active_frequencies_cm-1": [83, 107, 117, 147, 159, 185], "permittivity_that_each_adds": [0.35, 1.23, 1.32, 0.07, 2.76, 0.75], "other_optical_frequencies_cm-1": [], "highest_polar_longitudinal_frequency_cm-1": 237}, "structure": {"cell": {"a": 4.596, "c": 22.72}, "sites": [["Ba", "3a", 0, 0, 0], ["Sr", "3a", 0, 0, 0.4846], ["Te", "3a", 0, 0, 0.2372], ["S", "3a", 0, 0, 0.7459]], "relaxed_in": "r²SCAN+rVV10", "starting_structure": "a calculated one from the Alexandria database"}, "ground_state": {"method": "r²SCAN+rVV10", "program": "dft", "energy_above_hull_meV_per_atom": 75, "magnetic_order": "none"}, "notes_on_the_results": {"notes": ["Of the 6.47 that the ions add to the mean permittivity, 2.76 comes from the vibration at 159 cm⁻¹ (kinetic energy 88% S), 1.32 from that at 117 cm⁻¹ (57% Te and 39% Ba) and 1.23 from that at 107 cm⁻¹ (54% Te and 42% Sr). The lowest vibration that adds 0.1 or more is at 83 cm⁻¹ (59% Ba, 28% Sr and 13% Te), and adds 0.35. The polar vibrations' mean frequency, weighted by what each adds and taken over inverse squares, is 129 cm⁻¹.", "The lowest optical vibration's kinetic energy is 59% Ba, 28% Sr and 13% Te, and the highest one's 90% S."]}, "run_times": {"this_property": ["r²SCAN+rVV10 finite-difference Γ-point phonons with their ground state (4 atoms, 108 k-points): 15 s on 16 vCPUs (Intel Xeon).", "r²SCAN DFPT permittivity and Born charges with their ground state (4 atoms, 108 k-points, further k-points of its own for the field's response): 42 s on 4 vCPUs (Intel Xeon).", "Together these used 6.8 vCPU-minutes."]}}